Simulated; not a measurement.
{"formula": "Li2CeUS4", "space_group": "P2/m", "property": "band gap", "method": {"name": "HSE06, without phonons or spin–orbit coupling", "program": "dft", "known_error": "We have no test on such magnets, and in our tests on four magnetic dioxides of actinides HSE06 missed the measured gap by 0.3 eV on average."}, "notes": ["The least direct gap is taken within one spin.", "HSE06 with spin–orbit coupling isn't set up here for magnets.", "Spin–orbit coupling, which is left out, splits a partly filled f shell, and may change this gap markedly.", "Coordinates of k are in the reciprocal axes of the conventional cell.", "The remaining notes are on the crystal's structure and ground state.", "r²SCAN leaves the 4f electron of trivalent Ce at the Fermi level, which can make an insulator a metal. A partly filled 4f shell has several states in r²SCAN, and a calculation can end in one that is up to 0.1 eV per atom above the lowest.", "A partly filled 5f shell has several states in r²SCAN, and a calculation can end in one that is up to 0.1 eV per atom above the lowest, with another gap and another ranking of the magnetic orders.", "The ground state's moments on uranium are the spins alone, without the orbital moments that spin–orbit coupling brings. The real moments on uranium, and their order, may be quite different, or they may vanish.", "r²SCAN puts the filled 5f levels of uranium too high and the empty ones too low, which can close a gap, and then makes its magnetic order unreliable.", "r²SCAN can give a metal moments that are too large, or that the real one lacks, and can choose the wrong order."], "caution": "The crystal's structure or ground state is in some doubt; see the notes after the results.", "values": {"band_gap_eV": 0.32, "gap_type": "indirect", "valence_top_at": "zone-boundary point k = (0.5, 0, 0)", "conduction_bottom_at": "zone-boundary point k = (0.5, 0.5, −0.5)", "least_direct_gap_eV": 0.37, "least_direct_gap_at": "Γ", "band_gap_with_spin_orbit_eV": null}, "structure": {"cell": {"a": 6.639, "b": 4.044, "c": 7.035, "beta": 110.73}, "sites": [["Li", "1a", 0, 0, 0], ["Li", "1f", 0, 0.5, 0.5], ["Ce", "1e", 0.5, 0.5, 0], ["U", "1g", 0.5, 0, 0.5], ["S", "2m", 0.2432, 0, 0.742], ["S", "2n", 0.2446, 0.5, 0.2522]], "relaxed_in": "r²SCAN", "starting_structure": "a calculated one from the Alexandria database"}, "ground_state": {"method": "r²SCAN", "program": "dft", "energy_above_hull_meV_per_atom": 45, "band_gap_eV": 0.0, "band_gap_with_spin_orbit_eV": 0.0, "magnetic_order": "ferromagnetic", "kind_of_order_is_decided_in_this_method": false}, "notes_on_the_results": {"notes": ["Both edges belong to the majority spin.", "The remaining notes are on the crystal's structure and ground state.", "The magnetic order is undecided, since an order that lay near or below parallel spins in rougher runs has no final run on this structure.", "Spin–orbit coupling takes the ground state's density of states at the Fermi level from 0.08 to 0.11 per eV per atom."]}, "run_times": {"this_property": ["HSE06 single point with band energies, 3 runs (8 atoms, 84 k-points, spin-polarised): from 8.4 min (bands at 10 k-points) to 59 min (bands at 7 k-points) on 16 vCPUs (Intel Xeon), summing to 2.0 h.", "PBEsol+U single point, with its SCF unconverged (8 atoms, 18 k-points, spin-polarised): 27 s on 4 vCPUs (Intel Xeon).", "PBEsol+U single point, with its SCF unconverged (8 atoms, 18 k-points, spin-polarised): 60 s on 16 vCPUs (Intel Xeon).", "PBEsol+U single point, 2 runs (8 atoms, 18 k-points, spin-polarised): 12 s to 1.8 min each on 4 vCPUs (Intel Xeon).", "PBEsol+U search for the lowest filling of the orbitals (8 atoms, 18 k-points, spin-polarised, light settings): 59 s on 4 vCPUs (Intel Xeon).", "Together these used 32 vCPU-hours."]}}